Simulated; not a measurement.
{"formula": "KNa2CuF6", "space_group": "P2_1/c", "property": "magnetic ground state among collinear orders", "method": {"name": "r²SCAN", "program": "dft", "known_error": "On insulators without a U in our tests, it told rightly whether a magnet has a net moment or is an antiferromagnet in 124 of 135, missed measured ordered moments by 0.4 μB on average, and gave an order to 9 of 22 that really have none. Its competing phases and elements may have used any of our builds. Put on one zero, their energies agreed within 0.13 meV per atom in nine of ten, but about one magnetic run in fifty ended in another state."}, "notes": ["The moments are spins alone, and a site's is that within a sphere whose radius is about 0.4 of its atom's shortest bond.", "A label such as F1 counts that element's sites, in the structure's order."], "caution": "Some of these results are doubtful; see the notes after them.", "structure": {"cell": {"a": 5.563, "b": 6.081, "c": 9.76, "beta": 123.83}, "sites": [["K", "2a", 0, 0, 0], ["Na", "4e", 0.2126, 0.0253, 0.7161], ["Cu", "2d", 0.5, 0, 0.5], ["F", "4e", 0.1911, 0.1486, 0.483], ["F", "4e", 0.2297, 0.7272, 0.8677], ["F", "4e", 0.4366, 0.1428, 0.3088]], "relaxed_in": "r²SCAN", "starting_structure": "a calculated one from the Alexandria database"}, "values": {"magnetic_order": "ferromagnetic", "kind_of_order_is_decided_in_this_method": false, "net_moment_μB_per_formula_unit": 2.0, "magnetisation_T": 0.17, "site_moments_μB": {"Cu": 1.22, "F1": 0.12, "F2": 0.13, "F3": 0.13}, "list_of_orders": [{"order": "parallel spins", "energy_meV_per_magnetic_atom": 0}, {"order": "spins opposed in none of the Cu–Cu pairs at 5.56 Å, half at 5.75 Å and all at 6.08 Å", "energy_meV_per_magnetic_atom": 0.3}, {"order": "spins opposed in all of the Cu–Cu pairs at 5.56 Å, none at 5.75 Å and none at 6.08 Å", "energy_meV_per_magnetic_atom": 0.5}, {"order": "spins opposed in all of the Cu–Cu pairs at 5.56 Å, half at 5.75 Å and none at 6.08 Å", "energy_meV_per_magnetic_atom": 0.5}]}, "ground_state": {"method": "r²SCAN", "program": "dft", "energy_above_hull_meV_per_atom": 46}, "notes_on_the_results": {"notes": ["By their coarse meshes of k-points, the list's energies can be several meV off.", "The lowest orders that were compared lie within 1 meV per magnetic atom of each other, so in this method the crystal would order only below about 10 K, if at all, unless other pairs of spins couple more strongly.", "The magnetic order is undecided, since the lowest states are too close to rank with confidence. One of them has opposed spins and no net moment, and the values are for another.", "This is the lowest state found from nine collinear starts. The list's distances and energies, per Cu, are from rougher runs with fewer k-points, on the structure relaxed from parallel spins. With the full k-points, and relaxed only where that promised a gain, the best other state of short period (spins opposed in all of the pairs at 5.56 Å, none at 5.75 Å and none at 6.08 Å) lies 0.5 meV per Cu higher. An order that turns over less often, as with two layers up and two down, or unevenly, as with one spin in four, lies closer to parallel spins, at +0.3 meV per Cu with the full k-points, but isn't counted as the best other state. The gap depends on the order: in r²SCAN and on the same k-points, another state, with opposed spins and no net moment, has a gap that is 0.05 eV wider. The list leaves out further states, from +0.6 up.", "Without a U, the gap in r²SCAN of a compound with moments on an open d shell can be several times too narrow."]}}